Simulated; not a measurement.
{"formula": "TlBa2PrCu2O7", "space_group": "P4/mmm", "property": "relaxed structure and formation energy", "method": {"name": "r²SCAN+U (U = 3 eV on Cu)", "program": "our DFT code", "known_error": "On oxides, oxysalts and halides of mono- and divalent Cu in our tests, each left out of the fit of its elements' energies, it missed measured formation enthalpies by 0.02 eV per atom on average. Its competing phases and elements may have used one too. Put on one zero, their energies agreed within 0.13 meV per atom in nine of ten, but about one magnetic run in fifty ended in another state."}, "notes": ["A learned potential took the relaxation's first steps, and DFT finished it. No distortion of lower symmetry was looked for, except any that an order of spins or orbitals brings, so the crystal may be unstable against one.", "The values with spin–orbit coupling rest on a further run, with no atom moved and the spins started along c. All the others leave it out.", "The hull is built from a list of measured and predicted phases of these elements, in the same method. Most of those were relaxed by a learned potential and then loosely by DFT, which in a few left the potential's cell as it was.", "The energies of the metals with a U, and of O₂, F₂ and Cl₂, each have a shift that is fitted to measured formation enthalpies.", "A label such as O1 counts that element's sites, in the structure's order.", "Our list of phases has no other structure of this formula, so none was compared.", "Pr is calculated as trivalent, with its 4f electrons held in the core, so their moment and levels are left out. Its PAW file is pslibrary's, regenerated with an added f projector that was set by agreement with VASP.", "Holding 4f in the core leaves false steps in formation energy from one lanthanide to the next. In our tests against measurement, and relative to La₂O₃, the sesquioxides in plain r²SCAN are bound too weakly by 0.4 eV for each Pr, 0.25 for Nd and 0.1 for Sm, and too strongly by up to 0.1 for Tb to Er and 0.2 for Tm. Gd's and Lu's, with 4f in the valence, are 0.15 and 0.2 too weak on that scale. The steps are smaller in alloys. The energy above the hull mostly cancels these steps. A frozen 4f shell overstates the lanthanides' contraction. In our r²SCAN tests against measured cells, insulators' volumes were typically 2% too large with Pr or Nd and 1 to 2% too small with Dy to Tm, against 0.5% too large with Y, La or Lu. Pr's filled 4f level can really lie above the anions' bands, and narrow the gap greatly. Pr₂O₃'s measured optical gap is 3.9 eV (quoted by Boust et al., arXiv:2110.00400), while in our test HSE06 gave 5.3 with Pr's 4f shell frozen.", "Its gap is called direct or indirect in the zone of the magnetic cell, which is twice as large as the crystal's primitive cell and folds its bands.", "In our tests on ten oxides and oxychlorides of divalent Cu, the gap in r²SCAN with a U missed measured ones by 0.4 eV on average, and was from 1.0 too narrow to 0.4 too wide.", "Its values with spin–orbit coupling are our DFT code's without it, plus the changes that VASP finds in r²SCAN+U, since our DFT code can't add it with our PAW files that hold 4f electrons in the core.", "r²SCAN+U can choose the wrong magnetic order, or give one to a crystal that really has none.", "Where Cu is beyond divalent, the gap and the moments can be false: r²SCAN with a U gave both to LaCuO₃, whose films are paramagnetic metals (Wang et al., arXiv:2504.07369, 2025)."], "caution": "Some of these results are doubtful; see the notes after them.", "values": {"formation_energy_eV_per_atom": -2.077, "energy_above_hull_meV_per_atom": 0, "band_gap_eV": 0.98, "gap_is_direct": true, "least_direct_gap_eV": 0.98, "density_g_per_cm3": 7.41, "volume_Å3_per_atom": 14.81, "magnetic_order_without_4f_moments": "antiferromagnetic", "kind_of_order_is_decided_in_this_method": true, "net_moment_without_4f_moments_μB_per_formula_unit": 0.0, "formation_energy_with_spin_orbit_eV_per_atom": -2.073, "band_gap_with_spin_orbit_eV": 0.96, "dimensions_of_bonding": 3, "is_polar": false, "nearest_neighbours_Å": {"Cu–O": 1.96, "Tl–O": 2.07, "Pr–O": 2.49, "Ba–O": 2.58}, "neighbours": {"Tl": "6 O (2 at 2.07 and 4 at 2.76 Å, the nearest two 180° apart)", "Ba": "9 O (1 at 2.58, 4 at 2.81 and 4 at 2.94 Å)", "Pr": "8 O at 2.49 Å [PrO₈ cube]", "Cu": "5 O (4 at 1.96 and 1 at 2.51 Å)", "O1": "2 Ba at 2.58 Å and 4 Tl at 2.76 Å", "O2": "1 Tl at 2.07 Å, 1 Cu at 2.51 Å and 4 Ba at 2.81 Å", "O3": "2 Cu at 1.96 Å (169° apart), 2 Pr at 2.49 Å and 2 Ba at 2.94 Å"}, "shortest_distances_of_other_pairs_Å": {"Pr–Cu": 3.26, "Ba–Cu": 3.41, "Cu–Cu": 3.49, "Ba–Pr": 3.75, "Tl–Ba": 3.77, "Tl–Tl": 3.9, "Ba–Ba": 3.9, "Pr–Pr": 3.9}, "lowest_mixture_of_other_formulas": [{"formula": "Tl2BaO4", "space_group": "Pnma", "share_of_atoms": 0.269, "formation_energy_eV_per_atom": -1.528, "structure_is_from": "the Materials Project"}, {"formula": "BaCuO2", "space_group": "Cmcm", "share_of_atoms": 0.256, "formation_energy_eV_per_atom": -1.914, "structure_is_from": "the Materials Project"}, {"formula": "BaPr2CuO5", "space_group": "P4/mbm", "share_of_atoms": 0.231, "formation_energy_eV_per_atom": -2.899, "structure_is_from": "the Materials Project"}, {"formula": "Ba2PrCu3O6", "space_group": "P4/mmm", "share_of_atoms": 0.154, "formation_energy_eV_per_atom": -2.14, "structure_is_from": "the Materials Project"}, {"formula": "PrCu2O4", "space_group": "C2/c", "share_of_atoms": 0.09, "formation_energy_eV_per_atom": -1.845, "structure_is_by_analogy": true}], "energy_above_that_mixture_meV_per_atom": -11}, "structure": {"cell": {"a": 3.902, "c": 12.647}, "sites": [["Tl", "1a", 0, 0, 0], ["Ba", "2h", 0.5, 0.5, 0.2037], ["Pr", "1d", 0.5, 0.5, 0.5], ["Cu", "2g", 0, 0, 0.3621], ["O", "1c", 0.5, 0.5, 0], ["O", "2g", 0, 0, 0.1636], ["O", "4i", 0, 0.5, 0.3773]], "relaxed_in": "r²SCAN+U (U = 3 eV on Cu)", "before_relaxation": {"source": "a calculated one from the Open Quantum Materials Database", "space_group": "P4/mmm", "cell": {"a": 3.885, "c": 12.688}, "sites": [["Tl", "1a", 0, 0, 0], ["Ba", "2h", 0.5, 0.5, 0.2062], ["Pr", "1d", 0.5, 0.5, 0.5], ["Cu", "2g", 0, 0, 0.3635], ["O", "1c", 0.5, 0.5, 0], ["O", "2g", 0, 0, 0.1672], ["O", "4i", 0, 0.5, 0.3785]]}}, "notes_on_the_results": {"notes": ["The formation energy is relative to hcp Tl, bcc Ba, double hcp Pr, Cu's fitted energy and O₂'s fitted energy.", "The relaxed crystal is itself among the listed phases, one from our own calculations.", "Occupations of the d shells' natural orbitals, out of 1 for each spin, with U = 3 eV on Cu: Cu, majority 1.00 × 3, 0.98, 0.97 and minority 1.00 × 3, 0.97, 0.44.", "The electrons with a U may settle in several states, and this is the lowest that a search found in this cell.", "In VASP's r²SCAN+U, the gap with spin–orbit coupling is 1.32 eV, against 1.35 eV without it. VASP's runs for spin–orbit coupling didn't start from its filling of the orbitals, and with a U they may have ended in others."]}, "run_times": {"relaxation_and_ground_state": ["Our DFT code, r²SCAN+U single point, 7 runs: from 15 s (13 atoms, 144 k-points, light settings) to 31 s (13 atoms, 144 k-points, spin-polarised, light settings) on 4 vCPUs (AMD EPYC), summing to 2.5 min.", "Our DFT code, r²SCAN+U single point, 12 runs (spin-polarised): from 14 s to 39 s (both of those: 26 atoms, 72 k-points, light settings) on 16 vCPUs, summing to 4.0 min.", "Our DFT code, r²SCAN+U search for the lowest filling of the orbitals, 2 runs (spin-polarised, light settings): 18 s (26 atoms, 8 k-points) and 53 s (13 atoms, 16 k-points) on 4 vCPUs (AMD EPYC).", "Our DFT code, r²SCAN+U relaxation, 2 runs (spin-polarised, 6 steps): 25 s (13 atoms, 196 k-points) and 31 s (26 atoms, 64 k-points) on 16 vCPUs (AMD EPYC).", "Our DFT code, r²SCAN+U single point with band energies, 2 runs (26 atoms, 100 k-points, spin-polarised): 22 s (bands at 4 k-points) and 37 s (bands at 59 k-points) on 16 vCPUs (AMD EPYC)."]}}